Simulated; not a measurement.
{"material": "perovskite SrTiO₃ with 1 Ba for Sr in 4 formula units, stress-free", "wanted": "its permittivity, soft modes and gap, as a capacitor's dielectric", "series": ["perovskite SrTiO₃ with n times 1 Ba for Sr, in the lowest arrangement found, stress-free: the share changes", "perovskite SrTiO₃ with n times 1 Ba for Sr, with its cations in a quasi-random order, stress-free: the share changes", "perovskite SrTiO₃ with 1 M for Sr in 4 formula units, stress-free: M changes"], "method": "Plane-wave PAW DFT in VASP 6.6.1 (a patched build, r10), at 0 K and without spin, in a neutral periodic cell, Sr₃BaTi₄O₁₂. It has a cutoff of 600 eV, mostly the GW potentials, a correction for Pulay stress, and 16 k-points, moved a quarter of a step off Γ. The learned potential PET-MAD searched for distortions from 34 shaken starts, and PBEsol relaxed its lowest minimum. Each functional relaxed the atoms and the lattice itself, and went on downhill wherever a vibration at Γ was unstable, alone or with a strain, whose stiffness was taken from the learned potential. So only distortions with this cell's period were tried. Force constants are by central differences: along all 57 directions in PBEsol, and along the soft and polar ones (12 in r²SCAN+rVV10 and 11 in the LDA) in the others, with PBEsol's between the rest. Optical permittivities and Born charges are by perturbation theory, which VASP doesn't have for meta-GGAs. So each permittivity that is labelled r²SCAN+rVV10 has that functional's structure and forces, but PBEsol's optical part and Born charges on that structure. For fields of 1 MV/cm, the atoms are relaxed at fixed strain under the field's forces on their zero-field Born charges, with the symmetry that the field leaves. Gaps are on a finer mesh through Γ. A hybrid's is for the r²SCAN+rVV10 structure, as PBEsol's gap there plus the hybrid's change from it on a coarse mesh. The dielectric-dependent hybrid is PBE0 with its share of exact exchange set to 1 over PBEsol's mean optical permittivity there.", "definitions": "Permittivities are relative and at fixed strain, for one domain with classical ions at 0 K, and have no part from moving walls, hopping defects or carriers. a, b and c are the conventional axes of the ideal perovskite structure, as this cell deforms them. Where it shears them, values along a, b and c are along the three perpendicular directions that lie nearest to them. A mean is a third of the trace. A numerical range is for every force constant being 0.1 eV/Å² stiffer or softer, and a permittivity is given as over a value where a direction that carries a dipole is too flat to resolve. The permittivity between two fields is the change in electric displacement over the change in field, each applied to the relaxed cell. An axis's soft mode is the lowest transverse vibration that gives at least a tenth of the ions' permittivity along it, or else the one that gives most. Where several give about a tenth, a slight change in the forces can change which that is. A negative frequency is an imaginary one. A polar distortion is one that allows a polarisation which the ions on their ideal sites wouldn't, and may be only a dopant's off-centring. Shifts are from the nearest ideal sites, less the anions' mean shift. Their polarisation has no part from the electrons, and includes that of the atoms that move around a dopant or vacancy, which isn't ferroelectricity. Space groups hold within 0.012 Å, and coordinations are Hoppe's effective ones. A cell's framework is the bonds of the cations on Ti's sites, up to 1.3 times each one's mean length. The cell counts as its phase while it keeps most of the ideal framework's bonds, gains few others, and keeps roughly its shape, so it may be tilted, distorted, or rebuilt around a dopant.", "known_errors": ["Against measurements, where the first method is judged by marks that were set beforehand. In these checks alone, a cell with any polar distortion counts as having a 1/ε of 0, since none of the measured crystals is ferroelectric.", "1/ε of titanates and KTaO₃ at room temperature, in r²SCAN+rVV10, PBEsol and the LDA: 5 values are off by a mean 46%, 61% and 32%, or with signs −43%, −61% and −12% (mark 20%). That misses. Scored again afterwards, with each polar cell's own permittivity: 5 values are off by a mean 36%, 42% and 32%, or with signs −33%, −41% and −12%.", "1/ε of rutile, titanates and BaZrO₃ under 50 K, in r²SCAN+rVV10, PBEsol and the LDA: 6 values are off by a mean 32%, 49% and 31%, or with signs −27%, −49% and −2.7% (mark 20%). That misses.", "1/ε between undoped oxides or their axes, in r²SCAN+rVV10, PBEsol and the LDA: 20 changes are off by 23%, 24% and 26% of their mean size (mark 50%); the sign is right in 20, 20 and 20 of 20 (mark 80%). That passes. Scored again afterwards, with each polar cell's own permittivity: 20 changes are off by 24%, 26% and 26% of their mean size; the sign is right in 20, 19 and 20 of 20.", "1/ε with doping or alloying, in rutile, perovskites and MgO, where Al in rutile has only a sign, in r²SCAN+rVV10, PBEsol and the LDA: 7 changes are off by 132%, 122% and 136% of their mean size (mark 50%); the sign is right in 8, 5 and 7 of 10 (mark 80%). That misses. Scored again afterwards, with each polar cell's own permittivity: 7 changes are off by 62%, 72% and 63% of their mean size; the sign is right in 8, 6 and 7 of 10.", "Whether a crystal, alloy or strained film is ferroelectric when cold, in r²SCAN+rVV10, PBEsol and the LDA: it's right in 17, 15 and 17 of 19 (mark 80%). That passes.", "SrTiO₃'s permittivity between ±1 MV/cm at room temperature, from a fit that is probably extrapolated, and which of two directions in rutile a field lowers more, in r²SCAN+rVV10, PBEsol and the LDA: 1 value is off by 39%, 54% and 17%, or with signs 39%, 54% and 17% (mark 30%); the sign is right in 1, 1 and 1 of 1 (mark 100%). That misses.", "Undoped oxides' soft modes at room temperature, in r²SCAN+rVV10, PBEsol and the LDA: 11 values are off by a mean 17%, 27% and 15%, or with signs −14%, −27% and −9% (mark 15%). That misses.", "Undoped oxides' lattice constants at room temperature, in r²SCAN+rVV10, PBEsol and the LDA: 12 values are off by a mean 0.2%, 0.3% and 1.2%, or with signs −0.2%, −0.3% and −1.2% (mark 0.5%). That passes.", "Undoped oxides' optical permittivity, which for the first method is PBEsol's on its structure, in r²SCAN+rVV10, PBEsol and the LDA: 7 values are off by a mean 15%, 16% and 15%, or with signs 15%, 16% and 15% (mark 10%). That misses.", "Undoped oxides' gaps, mostly optical ones, in HSE06, the dielectric-dependent hybrid, r²SCAN+rVV10, PBEsol and the LDA: 18 values are off by a mean 8%, 6%, 29%, 42% and 40%, or with signs −2.6%, 3.0%, −29%, −42% and −40% (mark 10%); 11 changes are off by 38%, 20%, 38%, 48% and 43% of their mean size (mark 50%); the sign is right in 10, 11, 10, 9 and 10 of 11 (mark 80%). That passes.", "Undoped SrTiO₃ is slightly ferroelectric here in r²SCAN+rVV10 and PBEsol, but not in the LDA, so a change that undoes this can raise its permittivity. The real crystal isn't polar even when cold, because of its ions' quantum motion, which is left out here.", "A ferroelectric cell's permittivity is that of one frozen domain. So a dopant or strain that makes it more polar can lower it here, and yet raise it at room temperature, by bringing the Curie point nearer. No such permittivity has a check against measurements.", "A finer k-mesh moved a soft mode's force constant by up to 0.1 eV/Å² in rutile, anatase and SrTiO₃, which is about 3% of a permittivity of 100, and 30% of one of 1,000. Equivalent axes can differ by as much. Four cases were repeated whole on finer meshes, which moved their gaps by under 1%.", "In the first 63 repeats in Quantum ESPRESSO, with other potentials, PBEsol's 1/ε differed by a median 3%. Soft crystals differed more: KTaO₃'s permittivity was about 330 here and 2,500 there, and BaO's 109 and 75.", "A doped cell is one arrangement, and not an average over them. So the arrangement, and the cell's shape, can decide the sign of a change, and of a trend with the share.", "The learned potential slightly favours polar forms. Of the first 135 cells that were searched again from another seed, two ended lower, by 1 and 4 meV per formula unit. "], "doubts": ["Some of these results are doubtful; see the notes after them."], "static_permittivity_along_a_b_c": {"r²SCAN+rVV10": [162, 162, 460], "PBEsol": [144, 144, 383], "LDA": [333, 333, 2990]}, "mean_static_permittivity": {"r²SCAN+rVV10": 262, "PBEsol": 224, "LDA": 1220}, "principal_static_permittivities": {"r²SCAN+rVV10": [103, 200, 482], "PBEsol": [91.8, 178, 402], "LDA": [234, 432, 2990]}, "optical_permittivity_along_a_b_c": {"PBEsol on the r²SCAN+rVV10 structure": [6.15, 6.15, 6.29], "PBEsol": [6.1, 6.1, 6.25], "LDA": [6.31, 6.31, 6.41]}, "along c (the most polarisable axis in PBEsol)": {"static_permittivity's_numerical_range": {"r²SCAN+rVV10": [391, 560], "PBEsol": [331, 454], "LDA": [1410, "no upper bound"]}, "permittivity_between_fields_of_±1_MV_per_cm": {"r²SCAN+rVV10": 241, "PBEsol": 251, "LDA": 229}, "polarisation_gained_in_each_field_uC_per_cm2": {"r²SCAN+rVV10": [30.3, 12.22], "PBEsol": [32.46, 11.89], "LDA": [20.16, 20.16]}, "energy_stored_in_each_field_J_per_cm3": {"r²SCAN+rVV10": [4.4, 4.57], "PBEsol": [4.2, 4.58], "LDA": [5.59, 5.59]}}, "soft_mode_along_a_b_c_per_cm": {"r²SCAN+rVV10": [100, 100, 71], "PBEsol": [96, 96, 74], "LDA": [72, 72, 29]}, "its_share_of_the_ions'_permittivity": {"r²SCAN+rVV10": [0.31, 0.31, 0.93], "PBEsol": [0.31, 0.31, 0.89], "LDA": [0.6, 0.6, 0.99]}, "the_cell's_lowest_and_highest_optical_vibration_per_cm": {"PBEsol": [35, 814]}, "gap_eV": {"r²SCAN+rVV10": 2.38, "PBEsol": 2.01, "LDA": 1.88, "HSE06": 3.49, "dielectric-dependent hybrid": 3.43}, "dielectric-dependent_hybrid's_share_of_exact_exchange": 0.161, "space_group": {"r²SCAN+rVV10": "Pm, with a polar distortion", "PBEsol": "Pm, with a polar distortion", "LDA": "Pmm2, with a polar distortion"}, "a_b_c_A": {"r²SCAN+rVV10": [3.928, 3.928, 3.917], "PBEsol": [3.922, 3.922, 3.91], "LDA": [3.881, 3.881, 3.875]}, "angles_deg": {"r²SCAN+rVV10": [90.0, 90.0, 89.9], "PBEsol": [89.9, 89.9, 89.9], "LDA": [90.0, 90.0, 90.0]}, "volume_per_formula_unit_A3": {"r²SCAN+rVV10": 60.43, "PBEsol": 60.14, "LDA": 58.38}, "mean_polar_shift_of_Ti_along_a_b_c_A": {"r²SCAN+rVV10": [-0.064, -0.064, -0.038], "PBEsol": [-0.071, -0.071, -0.043], "LDA": [-0.042, -0.042, 0.0]}, "polarisation_of_the_ions'_shifts_by_formal_charges_uC_per_cm2": {"r²SCAN+rVV10": 14.2, "PBEsol": 16.3, "LDA": 9.1}, "mean_angle_at_the_anions_that_join_octahedra_deg": {"r²SCAN+rVV10": 175.4, "PBEsol": 174.7, "LDA": 176.7}, "what_explains_them_in_r²SCAN+rVV10": {"by_element": {"Ba": {"mean_bond_A": 2.797, "shortest_bond_A": 2.739, "coordination": 12.0, "largest_shift_A": 0.05, "mean_PBEsol_born_charge_along_a_b_c_e": [2.76, 2.76, 2.73]}, "Sr": {"mean_bond_A": 2.763, "shortest_bond_A": 2.693, "coordination": 11.9, "largest_shift_A": 0.08, "mean_PBEsol_born_charge_along_a_b_c_e": [2.57, 2.57, 2.57]}, "Ti": {"mean_bond_A": 1.952, "shortest_bond_A": 1.897, "coordination": 5.8, "largest_shift_A": 0.11, "mean_PBEsol_born_charge_along_a_b_c_e": [6.88, 6.88, 7.09]}, "O": {"largest_shift_A": 0.05, "mean_PBEsol_born_charge_along_a_b_c_e": [-3.17, -3.17, -3.23]}}, "framework's_bonds": {"ideal": 24, "lost": 0, "new": 0}, "valence_edge": {"over_the_mean_potential_at_the_oxygen_cores_eV": 122.19, "elements'_shares": {"O": 0.99}}, "conduction_edge": {"over_the_mean_potential_at_the_oxygen_cores_eV": 124.57, "elements'_shares": {"Ti": 0.93}}}, "changes": {"from": "perovskite SrTiO₃, stress-free", "1000 over the mean static permittivity": {"r²SCAN+rVV10": 2.3, "PBEsol": 1.4, "LDA": -0.7, "methods_agree_on_the_sign": "no"}, "the permittivity between fields of ±1 MV/cm along the most polarisable axis": {"r²SCAN+rVV10": 2.0, "PBEsol": -16.0, "LDA": 34.0, "methods_agree_on_the_sign": "no"}, "the gap, in eV": {"r²SCAN+rVV10": 0.0, "PBEsol": -0.11, "LDA": -0.1, "HSE06": 0.0, "dielectric-dependent hybrid": 0.01, "methods_agree_on_the_sign": "too close to tell"}}, "r²SCAN+rVV10_structure": {"cell_A": [[3.93, 3.93, 0.003], [3.925, -3.925, 0.0], [-0.003, -0.003, -7.835]], "fractional_positions": {"Ba": "0.9967 0.0000 0.5010", "Sr": "0.9931 0.0000 0.0019; 0.4923 0.5000 0.5023; 0.4929 0.5000 0.0018", "Ti": "0.9893 0.5000 0.7558; 0.9888 0.5000 0.2505; 0.4898 0.0000 0.7558; 0.4894 0.0000 0.2507", "O": "0.0045 0.5000 0.4978; 0.0080 0.5000 0.9984; 0.2579 0.2515 0.7520; 0.5040 0.0000 0.4978; 0.2575 0.2511 0.2449; 0.5051 0.0000 0.9984; 0.2579 0.7485 0.7520; 0.2575 0.7489 0.2449; 0.7537 0.2526 0.7536; 0.7537 0.7474 0.7536; 0.7540 0.2524 0.2433; 0.7540 0.7476 0.2433"}}, "notes_on_the_results": {"doubts": ["In the LDA a vibration that carries a dipole is so soft that the static permittivity along c (the most polarisable axis in PBEsol) is uncertain by more than 20%.", "The functionals differ more than twofold on the static permittivity along c (the most polarisable axis in PBEsol).", "In r²SCAN+rVV10 and PBEsol a field of 1 MV/cm seems to switch the cell to another polarisation or form, which may even lie slightly lower, so the permittivity between the fields includes that jump, and may not be reversible.", "In r²SCAN+rVV10, PBEsol and the LDA the cell is polar, so its permittivity may be a frozen ferroelectric's, and far from that at room temperature.", "In the LDA a vibration is so flat that the space group, and the directions of any tilts or polarisation, aren't settled."]}, "run_times": ["a search with the learned potential PET-MAD, 3 runs (20 atoms): 78 to 157 s each on 16 vCPUs (AMD EPYC, Intel Xeon).", "PBEsol relaxation in VASP, 8 runs (20 atoms): 125 to 316 s each on 16 vCPUs (AMD EPYC, Intel Xeon).", "PBEsol forces on displaced atoms in VASP, 8 runs (20 atoms): 679 to 1,289 s each on 16 vCPUs (AMD EPYC, Intel Xeon).", "r²SCAN+rVV10 relaxation in VASP, 4 runs (20 atoms): 293 to 1,237 s each on 16 vCPUs (AMD EPYC, Intel Xeon).", "PBEsol permittivity and Born charges by perturbation theory in VASP, 4 runs (20 atoms): 789 to 1,308 s each on 16 vCPUs (AMD EPYC, Intel Xeon).", "r²SCAN+rVV10 forces on displaced atoms in VASP, 9 runs (20 atoms): 593 to 859 s each on 16 vCPUs (AMD EPYC, Intel Xeon).", "r²SCAN+rVV10 relaxation under constant forces in VASP, 3 runs (20 atoms): 976 to 1,207 s each on 16 vCPUs (AMD EPYC, Intel Xeon).", "r²SCAN+rVV10 levels on a fine mesh in VASP (20 atoms): 556 s on 16 vCPUs (AMD EPYC).", "PBEsol relaxation under constant forces in VASP, 2 runs (20 atoms): 257 to 489 s each on 16 vCPUs (AMD EPYC).", "PBEsol levels on a fine mesh in VASP, 4 runs (20 atoms): 176 to 291 s each on 16 vCPUs (AMD EPYC).", "LDA relaxation in VASP, 3 runs (20 atoms): 174 to 856 s each on 16 vCPUs (AMD EPYC, Intel Xeon).", "LDA forces on displaced atoms in VASP, 4 runs (20 atoms): 135 to 547 s each on 16 vCPUs (AMD EPYC, Intel Xeon).", "LDA permittivity and Born charges by perturbation theory in VASP (20 atoms): 636 s on 16 vCPUs (AMD EPYC).", "LDA relaxation under constant forces in VASP (20 atoms): 425 s on 16 vCPUs (AMD EPYC).", "LDA levels on a fine mesh in VASP (20 atoms): 201 s on 16 vCPUs (AMD EPYC).", "HSE06 single point in VASP, 3 runs (20 atoms): 311 to 410 s each on 32 vCPUs (AMD EPYC, Intel Xeon).", "dielectric-dependent hybrid single point in VASP (20 atoms): 299 s on 32 vCPUs (AMD EPYC)."]}